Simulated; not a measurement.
{"formula": "La2Pt2Si", "space_group": "Immm", "property": "optical response and colour of a metal", "method": {"name": "r²SCAN", "program": "dft", "known_error": "In our tests on 21 metals, its reflectance near 633 nm missed the measured one by 4 percentage points in the median, but by 19 to 28 in copper, TiN and AuAl₂, and in an earlier test by 38 in VN."}, "notes": ["The spectrum is that of independent particles, without local fields or spin–orbit coupling. The free electrons' damping isn't calculated, but taken as 0.1 eV. The transitions between bands are smeared by 0.1 eV, and their lifetimes, which would smooth peaks and dips, are left out.", "A reflectance is a flat surface's at normal incidence, and the colour is that of its mirror reflection in daylight. They and ε are means over polarisations. The film is free-standing and has that mean ε, and the sunlight is AM1.5G. The sphere is far smaller than the wavelength, and a value for a range is a mean over photon energy. The dip is the lowest clear local minimum from 390 to 750 nm, and its place is only rough.", "r²SCAN misplaces the f levels of La, so the transitions from or to them are unreliable.", "The lowest plasmon is taken as the first energy at which ε₁ rises through zero with an ε₂ under 2, or under 5 if that zero is sharp. The strongest peak of energy loss can lie far higher. Over 8 eV ε₁ often grazes zero, so the plasmon can be many eV wide, and another zero could have counted. Its energy hasn't been tested against measurement."], "structure": {"cell": {"a": 4.397, "b": 5.613, "c": 9.03}, "sites": [["La", "4i", 0, 0, 0.3036], ["Pt", "4g", 0, 0.2529, 0], ["Si", "2b", 0, 0.5, 0.5]], "relaxed_in": "r²SCAN", "starting_structure": "a guess, made by putting other elements into a known structure and scaling its cell"}, "values": {"unscreened_plasma_energy_of_free_electrons_eV": 3.07, "least_unscreened_plasma_energy_over_polarisations_eV": 2.51, "polarisation_of_plasmon_and_onset": "along a", "lowest_plasmon_eV": 12.68, "interband_onset_eV": null, "reflectance_percent": {"450 nm": 43, "550 nm": 49, "633 nm": 56, "650 nm": 56}, "permittivity_at_633_nm": {"ε1": 0.56, "ε2": 21}, "dip_in_reflectance": {"wavelength_nm": 390, "reflectance_percent": 40}, "interband_ε2": {"0.5 eV": 53, "0.75 eV": 33, "1 eV": 25, "1.25 eV": 28, "1.5 eV": 25, "2 eV": 20, "3 eV": 11, "5 eV": 10}, "colour_CIELAB": {"L*": 76, "a*": 3, "b*": 7, "C*": 7}, "sunlight_absorbed_by_an_opaque_piece_percent": 46, "daylight_through_a_10_nm_film_percent": 27, "width_of_hyperbolic_range_eV": 0.0, "absorption_of_a_small_sphere_in_water_um2_per_um3": {"400 to 700 nm": 17, "700 to 1350 nm": 4.8}, "mean_interband_ε2_from_800_to_2500_nm": 31}, "ground_state": {"method": "r²SCAN", "program": "dft", "energy_above_hull_meV_per_atom": 133, "magnetic_order": "none"}, "notes_on_the_results": {"notes": ["The free electrons' plasma energy is 3.07 eV (3.8 along a, 2.5 along b and 2.7 along c). The plasmon is given for light polarised along a, where the crystal conducts best. That polarisation's ε₁ first rises through zero at 2.37 eV, but with an ε₂ of 9.6 that is too damped to count as a plasmon. The lowest zero that is sharp, or has little loss, is the plasmon at 12.68 eV.", "Up to 8 eV, the mean ε₂ of the transitions between bands has a local peak of 13 at 4.0 eV. For light polarised along a, the ε₂ of the transitions between bands is already over 1 at 0.3 eV, the lowest energy that is looked at, so no onset is given. A clear window, in which it stays under 1 just above the plasmon, is looked for only where the plasmon lies under 5 eV.", "At 633 nm, by axis, ε is −6.9 + 14i along a, 5.8 + 29i along b and 2.8 + 19i along c. Depending on the polarisation, it reflects 60% along a, 57% along b and 51% along c, a contrast of 9 points.", "The absorption of a small sphere of it in water has no strong, clear peak between 0.5 and 5 eV, but rises to 52 μm² per μm³ by 5 eV. The sphere's plasmon needs ε₁ near −3.5 and a small ε₂.", "From 0.40 eV to 4.45 eV, ε₁ is negative for one polarisation and positive for another. But to count as hyperbolic it has to be larger in size than ε₂ in both, and no such range is 0.05 eV wide. Within that stretch it comes nearest at 0.92 eV, where ε is −25 + 41i along a, 25 + 20i along b and 6.3 + 20i along c."]}, "run_times": {"this_property": ["r²SCAN single point with independent-particle optics (5 atoms, 576 k-points, 288-point k-mesh for the optics, 98 bands, k·p interpolation between the k-points): 80 s on 4 vCPUs (AMD EPYC)."]}}